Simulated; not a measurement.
{"formula": "Al(OH)2At·2H2O", "space_group": "C2/c", "property": "lattice thermal conductivity", "of": {"temperature_K": 300}, "method": {"name": "the phonons' Boltzmann equation with three-phonon, four-phonon and isotope scattering, and wave-like tunnelling between branches, on forces from r²SCAN+rVV10", "program": "The DFT code, phono3py 4.13 and FourPhonon 1.3, with our own scripts for the force constants", "known_error": "In our tests near 300 K, some in PBEsol, crystals that were too anharmonic for this method or had imaginary modes came out at 0.3 to 4 times the measured value."}, "notes": ["The crystal is taken as perfectly ordered, and any mixing of its elements on one kind of site, as in a solid solution, would usually lower the conductivity, and greatly if their masses differ widely.", "An element's sites are numbered in the order in which the structure lists them.", "At is taken as one isotope, and the defects that radioactive decay leaves in a real crystal, which lower its conductivity, are left out.", "Wavevectors q are in the reciprocal axes of the conventional cell.", "The vibrations are calculated without spin–orbit coupling, which can shift them with such heavy atoms.", "The remaining notes are on the crystal's structure and ground state.", "Nearly all the compounds of At from which the hull is built are copies of like elements' compounds, so a missing competing phase is likelier than usual.", "Spin–orbit coupling, left out unless a result names it, is strong in At. In our r²SCAN tests it raised four astatides' formation energies by 0.2 eV per At atom, lowered KAtF₄'s by as much, and narrowed the astatides' gaps by up to 0.9 eV.", "The gap in r²SCAN+rVV10 is typically 20 to 30% too narrow, by our tests.", "With spin–orbit coupling a gap in r²SCAN+rVV10 is usually too narrow, so it needn't be nearer the real one than the gap without."], "caution": "Some of these results are doubtful; see the notes after them.", "values": {"conductivity_W_per_m_K": null}, "structure": {"cell": {"a": 9.721, "b": 13.589, "c": 5.179, "beta": 121.34}, "sites": [["Al", "4e", 0, 0.0484, 0.25], ["O", "8f", 0.119, 0.0392, 0.6668], ["O", "8f", 0.1364, 0.1588, 0.2749], ["H", "8f", 0.0894, 0.2109, 0.1211], ["H", "8f", 0.2182, 0.0719, 0.8081], ["H", "8f", 0.2412, 0.1443, 0.3007], ["At", "4e", 0, 0.6439, 0.25]], "relaxed_in": "r²SCAN+rVV10", "starting_structure": "a guess, made by putting other elements into another crystal's structure, with its cell estimated from like compounds, by learned potentials and a fit to DFT's volumes"}, "ground_state": {"method": "r²SCAN+rVV10", "program": "dft", "energy_above_hull_meV_per_atom": 0, "magnetic_order": "none"}, "notes_on_the_results": {"notes": ["The conductivity isn't settled, since the calculation gives its phonons a mean width of 64.3% of their frequencies, counting none as over 100%, which is too wide for the method, whose limit is 8%. That width may be the method's error, since the crystal has stiff bonds, with phonons up to 3738 cm⁻¹, and where such bonds swing, as in a molecular ion, this method can overstate four-phonon scattering. Without four-phonon scattering, whose calculated rates are unsure once they are so high, the mean width would be 3.1%. The fitted force constants give no imaginary phonon.", "Much of the heat would pass by tunnelling between modes, which this method overestimates in a crystal of weakly bound layers, chains or molecules. The solution itself came to 1.52 W/(m K), as a mean over directions. That and the figures below may be far off, and count as no values. In our tests, crystals that were too anharmonic mostly came out at 0.4 to 0.9 times their measured conductivities, but CuI at 4 times. The force constants were fitted to the forces in 70 randomly displaced supercells, with Born charges found by perturbation theory with r²SCAN.", "By direction, the solution came to 1.93 W/(m K) along a, 1.20 along b and 1.07 along c, and its principal values are 1.07, 1.20 and 2.29. The lowest lies 1° from c. The lowest isn't settled, since much of it is tunnelling between modes, which this method overestimates across weakly bound layers or chains. The middle principal value, 1.20, may be too high, since 87% of it is tunnelling between modes, which this method overestimates across weakly bound chains or molecules.", "The heat capacity is 1.89 MJ/(m³ K). In displacements as large as classical thermal motion's, the cubic forces are 18% of the harmonic ones. The strongest bonds set that figure, which says little of a loosely held atom. Over all the modes, most of which carry little heat, the phonons' widths are on average 64.3% of their frequencies, and would be 3.1% without four-phonon scattering. Four-phonon collisions make 72% of the scattering of those that carry the heat.", "Half of the heat is carried by phonons below 30 cm⁻¹, and nine tenths below 112, in a spectrum that reaches 3738 and whose widest gap runs from 1631 to 3371. Half is carried by free paths of over 2.7 nm, in modes that hold 1.4% of the heat capacity. Half is carried by phonons that are faster than 1.5 km/s, and half by those that live longer than 2.3 ps. These medians follow whichever modes still carry the heat, so more scattering can raise them.", "By frequency, in steps of 25 cm⁻¹ from zero, the shares of the heat are 39, 36, 6, 6, 6, 1, 1, 0 and 2%, with 3% above 225. By branch, counted from the lowest at each wavevector, the first 6 carry 26, 22, 12, 5, 11 and 4%, and the other 66 together 20%.", "These are the 8 modes with the largest shares of the heat on this mesh of 270 wavevectors, each with its number of equivalent wavevectors, its frequency, speed and lifetime, and their joint share: branch 3 at q = (0, 1/3, 0), ×2, 21 cm⁻¹, 2.3 km/s, 8.7 ps, 5.1%; branch 1 at q = (1/5, 1/3, −1/9), ×4, 18 cm⁻¹, 1.7 km/s, 8.9 ps, 4.7%; branch 2 at q = (0, 1/3, 0), ×2, 17 cm⁻¹, 1.9 km/s, 10 ps, 4.1%; branch 2 at q = (1/5, 0, 0), ×2, 13 cm⁻¹, 1.6 km/s, 11 ps, 2.5%; branch 1 at q = (0, 1/3, 0), ×2, 8 cm⁻¹, 1.1 km/s, 17 ps, 2.4%; branch 2 at q = (1/5, 1/3, 0), ×4, 22 cm⁻¹, 1.7 km/s, 4.4 ps, 2.3%; branch 2 at q = (0, 0, 1/9), ×2, 16 cm⁻¹, 2.4 km/s, 3.3 ps, 1.8%; branch 1 at q = (0, 1/3, 1/9), ×4, 13 cm⁻¹, 1.2 km/s, 5.8 ps, 1.4%. The modes nearest Γ also stand for the longer waves that the mesh misses, so their shares, and those of the lowest frequencies, depend on the mesh. The four-phonon rates are sampled at random, so the lifetime and share of a mode that is scattered mostly that way can be far off.", "It would be 78% higher without four-phonon scattering, the same with one isotope of each element, and the same by relaxation times, which treat every collision as resisting the flow. Tunnelling between modes gives 88% of it, or 1.3 W/(m K), which is left out of the shares of the heat above. In grains of 100 nm, whose walls scatter every phonon, it is 1.51 W/(m K), or 99% as much. That includes 1.3 W/(m K) of tunnelling, which was calculated again with the walls' scattering added to the modes' widths. Of the heat in those grains, tunnelling aside, half is carried below 31 cm⁻¹ and nine tenths below 114, and the lowest three branches carry 57%. Tunnelling isn't calculated again for the mean values without four-phonon scattering and with one isotope of each element, but is held at 1.3 W/(m K).", "By the fitted force constants, the lowest optical mode at Γ is 23 cm⁻¹, moving the atoms mostly along c, with 90% of its kinetic energy on At; and the lowest mode of the waves that double the cell, at q = (1/2, 1/2, 0), is 20 cm⁻¹, with 70% of its kinetic energy on At and 20% on O (10% on O2). Under 40 cm⁻¹ the fit can be off by tens of cm⁻¹, and can hide a weak instability. A mode can be low because its atoms are heavy, so these shares needn't show which atom is held most loosely.", "At 300 K its phonons are strongly damped. Heat then also shifts their frequencies, which is left out, and can change the value by a third or more. The widths and the four-phonon share may be too high, and the conductivity too low, since the crystal has stiff bonds, with phonons up to 3738 cm⁻¹, and where such bonds swing, as in a molecular ion, this method can overstate four-phonon scattering. Hydrogen's zero-point motion is large, and its effect on the force constants is left out. In our test, r²SCAN gave LiH 1.5 times its measured conductivity, and NaH 3 times a pressed pellet's.", "In its harmonic spectrum, by frozen waves, a mode at Γ or on the zone's boundary is too soft, beside the calculation's noise, to be sure of its frequency or that it's real."]}, "run_times": {"this_property": ["Drawing of randomly displaced supercells: 3 s on 4 vCPUs (Intel Xeon).", "r²SCAN+rVV10 single point, 74 runs: from 26 s (72 atoms, 4 k-points) to 1.9 min (120 atoms, 2×2×2 k-mesh) on 16 vCPUs (Intel Xeon), summing to 75 min.", "r²SCAN DFPT permittivity and Born charges with their ground state (24 atoms, 45 k-points, 96-point k-mesh for the field's response in a reduced basis, 288-point k-mesh for the sum of the electric susceptibility): 2.5 min on 16 vCPUs (Intel Xeon).", "phono3py and FourPhonon, phonon Boltzmann transport with three-phonon scattering and randomly sampled four-phonon processes, after a fit of force constants to given forces (24 atoms, 270 three-phonon q-points): 5.4 min on 16 vCPUs (AMD EPYC).", "Together these used 22 vCPU-hours."]}}